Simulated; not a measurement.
{"formula": "FeSc2VO6", "space_group": "P1", "property": "magnetic ground state among collinear orders", "method": {"name": "r²SCAN+U (U = 2.5 eV on Fe and 1 eV on V)", "program": "dft", "known_error": "On oxides and halides with a U in our tests, it told rightly whether a magnet has a net moment or is an antiferromagnet in 158 of 184, missed measured ordered moments by 0.3 μB on average, and gave an order to 10 of 11 that really have none. Its competing phases and elements may have used any of our builds. Put on one zero, their energies agreed within 0.13 meV per atom in nine of ten, but about one magnetic run in fifty ended in another state."}, "notes": ["The moments are spins alone, and a site's is that within a sphere whose radius is about 0.4 of its atom's shortest bond.", "A label such as O4 counts that element's sites, in the structure's order.", "In our tests on oxides, the gap in r²SCAN with a U missed measured ones by 0.5 eV on average, and was about as often too wide as too narrow."], "caution": "Some of these results are doubtful; see the notes after them.", "values": {"magnetic_order": "antiferromagnetic", "kind_of_order_is_decided_in_this_method": true, "net_moment_μB_per_formula_unit": 0.0, "site_moments_μB": {"Fe": [3.37, -3.37], "V": [0.76, -0.76], "O4": [0.04, -0.04]}, "list_of_orders": [{"order": "the ground state's order (spins opposed in all of the Fe–V pairs at 3.69 Å, none at 3.73 Å, all at 3.81 Å and all at 3.95 Å)", "energy_meV_per_magnetic_atom": -11.4}, {"order": "spins opposed in none of the Fe–V pairs at 3.69 Å, all at 3.73 Å, all at 3.81 Å and none at 3.95 Å", "energy_meV_per_magnetic_atom": -10.3}, {"order": "spins opposed in none of the Fe–V pairs at 3.69 Å, none at 3.73 Å, all at 3.81 Å and none at 3.95 Å", "energy_meV_per_magnetic_atom": -9.5}, {"order": "spins opposed in all of the Fe–V pairs at 3.69 Å, none at 3.73 Å, half at 3.81 Å and none at 3.95 Å", "energy_meV_per_magnetic_atom": -8.1}, {"order": "Fe opposed to V (spins opposed in all of the Fe–V pairs at 3.69 Å, all at 3.73 Å, all at 3.81 Å and all at 3.95 Å)", "energy_meV_per_magnetic_atom": -6.2}, {"order": "parallel spins", "energy_meV_per_magnetic_atom": 0}]}, "structure": {"cell": {"a": 5.151, "b": 5.219, "c": 5.519, "alpha": 117.47, "beta": 90.75, "gamma": 118.95}, "sites": [["Fe", "1a", 0, 0, 0], ["Sc", "1a", 0.2142, 0.4402, 0.6384], ["Sc", "1a", 0.7118, 0.4327, 0.1421], ["V", "1a", 0.5079, 0.0196, 0.5244], ["O", "1a", 0.1335, 0.5621, 0.3364], ["O", "1a", 0.3147, 0.2073, 0.8055], ["O", "1a", 0.3926, 0.1908, 0.3199], ["O", "1a", 0.6101, 0.9263, 0.8227], ["O", "1a", 0.7644, 0.9229, 0.3389], ["O", "1a", 0.8876, 0.4989, 0.8116]], "relaxed_in": "r²SCAN+U (U = 2.5 eV on Fe and 1 eV on V)", "starting_structure": "a calculated one from the Alexandria database"}, "ground_state": {"method": "r²SCAN+U", "program": "dft", "energy_above_hull_meV_per_atom": 49}, "notes_on_the_results": {"notes": ["By their coarse meshes of k-points, the list's energies can be several meV off.", "Spins are opposed in all of the Fe–V pairs at 3.69 Å and in none at 3.73 Å. The spins form alternating (101) layers, 2.8 Å apart.", "This is the lowest state found from 17 collinear starts. The list's distances and energies, per Fe or V atom, are from rougher runs with fewer k-points, on the structure relaxed from parallel spins. With the two compared states relaxed and with the full k-points, this state lies 11.9 meV per Fe or V atom below parallel spins. The list leaves out further states, from −5.1 up.", "The electrons with a U may settle in several states, and this is the lowest that a search found in this cell."]}}